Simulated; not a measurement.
{"formula": "Co5MnSe8", "space_group": "F-43m", "property": "lattice thermal conductivity", "of": {"temperature_K": 300}, "method": {"name": "the phonons' Boltzmann equation with three-phonon, four-phonon and isotope scattering but none by spins, and wave-like tunnelling between branches, on forces from r²SCAN", "program": "The DFT code, phono3py 4.13 and FourPhonon 1.3, with our own scripts for the force constants", "known_error": "In our test of r²SCAN near 300 K on 44 crystals that are bonded in three dimensions, it lay typically 13% above single crystals' measured values and 50% above polycrystals', and one in ten was off by a factor of 2. None of those was a metal or a magnet, or held hydrogen."}, "notes": ["The conductivity is a mean over directions, for the perfect lattice as it is at 0 K, whether or not that survives to this temperature.", "The force constants were fitted to the forces in 56 randomly displaced supercells, with Born charges found by perturbation theory with PBEsol+U, on the crystal as relaxed in that, with a U of 3.32 eV on Co and 3.9 eV on Mn.", "The forces are those of the ferrimagnetic state that was calculated, at 0 K. Heat that the spins carry is left out, and so is their scattering of phonons. That scattering would lower the lattice's part, above all where the spins are disordered. In our test at 300 K, MnF₂, MnO and MnTe, and NiO and Fe₂O₃ with a U, came out at 0.7 to 1.4 times their measured conductivities, but Cr₂O₃ at 3.4 times.", "The strongest bonds set the cubic forces' share, which says little of a loosely held atom.", "The carriers' medians are weighted by the heat that each mode carries, and that of the free path needn't be the product of the other two. These medians follow whichever modes still carry the heat, so more scattering can raise them.", "Branches are counted from the lowest at each wavevector.", "The phonons' mesh has 729 wavevectors, and a listed mode's share of the heat is that of all its equivalent wavevectors together. The modes nearest Γ also stand for the longer waves that the mesh misses, so their shares, and those of the lowest frequencies, depend on the mesh.", "Tunnelling between branches is in the conductivity, and is left out of the shares of the heat and of the medians.", "The crystal is taken as perfectly ordered, and any mixing of its elements on one kind of site, as in a solid solution, would usually lower the conductivity, and greatly if their masses differ widely.", "An element's sites are numbered in the order in which the structure lists them.", "The heat capacity and the diffusivity too are the vibrations' alone.", "Wavevectors q are in the reciprocal axes of the conventional cell.", "The remaining notes are on the crystal's structure and ground state.", "r²SCAN's large moments can open a gap in a chalcogenide or pnictide of Fe, Co or Ni that is really a metal, as FeSe is, though a real gap may also be over twice as wide.", "r²SCAN can choose the wrong magnetic order, or give one to a crystal that really has none."], "values": {"conductivity_W_per_m_K": 12, "isotopically_pure_conductivity_W_per_m_K": 13, "conductivity_in_100_nm_grains_W_per_m_K": 6.3, "frequency_below_which_heat_is_carried_in_100_nm_grains_cm-1": {"50%": 69, "90%": 156}, "percent_of_heat_by_the_lowest_three_branches_in_100_nm_grains": 66, "lattice_thermal_diffusivity_mm2_per_s": 5.8, "isochoric_heat_capacity_MJ_per_m3_K": 2.09, "heat_carriers": {"median_free_path_nm": 94, "median_speed_km_per_s": 2.5, "median_lifetime_ps": 37, "percent_of_heat_capacity_that_carries_half_the_heat": 1.4}, "frequency_below_which_heat_is_carried_cm-1": {"50%": 56, "90%": 132}, "percent_of_heat_by_frequency_cm-1": {"0 to 20": 6, "20 to 40": 24, "40 to 60": 28, "60 to 80": 18, "80 to 100": 6, "100 to 120": 6, "120 to 140": 5, "140 to 160": 3, "over 160": 5}, "percent_of_heat_by_branch": {"1": 25, "2": 30, "3": 25, "4": 1, "5": 2, "6": 2, "7 to 42": 13}, "modes_that_carry_the_most_heat": [{"branch": 3, "at": "q = (1/9, 1/9, 1/9)", "equivalent_wavevectors": 8, "frequency_cm-1": 31, "speed_km_per_s": 4.8, "lifetime_ps": 93, "percent_of_heat": 5.8}, {"branch": 3, "at": "q = (1/3, 1/9, 1/9)", "equivalent_wavevectors": 24, "frequency_cm-1": 57, "speed_km_per_s": 4.4, "lifetime_ps": 40, "percent_of_heat": 4.4}, {"branch": 1, "at": "q = (1/9, 1/9, 1/9)", "equivalent_wavevectors": 8, "frequency_cm-1": 16, "speed_km_per_s": 2.5, "lifetime_ps": 190, "percent_of_heat": 3.2}, {"branch": 2, "at": "q = (1/9, 1/9, 1/9)", "equivalent_wavevectors": 8, "frequency_cm-1": 16, "speed_km_per_s": 2.5, "lifetime_ps": 190, "percent_of_heat": 3.2}, {"branch": 3, "at": "q = (2/9, 2/9, 0)", "equivalent_wavevectors": 12, "frequency_cm-1": 49, "speed_km_per_s": 4.5, "lifetime_ps": 51, "percent_of_heat": 3.1}, {"branch": 2, "at": "q = (1/3, 1/9, 1/9)", "equivalent_wavevectors": 24, "frequency_cm-1": 32, "speed_km_per_s": 2.5, "lifetime_ps": 83, "percent_of_heat": 3.0}, {"branch": 1, "at": "q = (1/3, 1/9, 1/9)", "equivalent_wavevectors": 24, "frequency_cm-1": 32, "speed_km_per_s": 2.7, "lifetime_ps": 69, "percent_of_heat": 2.8}, {"branch": 3, "at": "q = (2/9, 0, 0)", "equivalent_wavevectors": 6, "frequency_cm-1": 34, "speed_km_per_s": 4.5, "lifetime_ps": 67, "percent_of_heat": 2.6}], "heat_capacity_weighted_anharmonic_linewidth_percent_of_frequency": 0.46, "cubic_forces_at_classical_thermal_displacements_percent_of_harmonic": 17, "four_phonon_percent_of_heat_carrying_phonons_scattering": 4, "tunnelling_percent_of_conductivity": 2}, "structure": {"cell": {"a": 10.084}, "sites": [["Co", "4a", 0, 0, 0], ["Co", "16e", 0.6252, 0.6252, 0.6252], ["Mn", "4c", 0.25, 0.25, 0.25], ["Se", "16e", 0.3896, 0.3896, 0.3896], ["Se", "16e", 0.8626, 0.8626, 0.8626]], "relaxed_in": "r²SCAN", "starting_structure": "a calculated one from the Alexandria database"}, "ground_state": {"method": "r²SCAN", "program": "dft", "energy_above_hull_meV_per_atom": 18, "magnetic_order": "ferrimagnetic"}, "notes_on_the_results": {"notes": ["The conductivity would be 4% higher without four-phonon scattering, and 1% lower in the relaxation-time approximation.", "Our own correction for the longest sound waves, which phono3py's mesh samples poorly, gives 10% of the conductivity.", "The grains' walls are taken to scatter every phonon. The conductivity in grains includes 0.20 W/(m K) of tunnelling, which was calculated again with the walls' scattering added to the modes' widths.", "By the fitted force constants, the lowest optical mode at Γ is 111 cm⁻¹, with 73% of its kinetic energy on Se (45% on Se1 and 28% on Se2) and 27% on Co (27% on Co2); and the lowest mode of the waves that double the cell, at L, is 57 cm⁻¹, moving the atoms mostly across the wavevector, with 68% of its kinetic energy on Se (37% on Se1 and 31% on Se2) and 27% on Co (24% on Co2). A mode can be low because its atoms are heavy, so these shares needn't show which atom is held most loosely.", "A separate calculation of its harmonic spectrum, by frozen waves, found no imaginary mode at its own wavevectors."]}, "run_times": {"this_property": ["Drawing of randomly displaced supercells: 1 s on 4 vCPUs (AMD EPYC).", "r²SCAN single point, 60 runs (spin-polarised): from 65 s (42 atoms, 24 k-points) to 5.3 min (70 atoms, 50 k-points) on 16 vCPUs (AMD EPYC), summing to 2.5 h.", "PBEsol+U single point, 5 runs (14 atoms, spin-polarised): from 7 s (3×3×3 k-mesh, light settings) to 23 s (6×6×6 k-mesh) on 4 vCPUs (AMD EPYC), summing to 66 s.", "PBEsol+U search for the lowest filling of the orbitals, 2 runs (14 atoms, 2×2×2 k-mesh, spin-polarised, light settings): 7 to 46 s each on 4 vCPUs (AMD EPYC).", "PBEsol+U relaxation (14 atoms, 4×4×4 k-mesh, spin-polarised, 5 steps): 29 s on 4 vCPUs (AMD EPYC).", "PBEsol+U single point with band energies, 2 runs (14 atoms, 6×6×6 k-mesh, spin-polarised): 35 s (bands at 13 k-points) and 47 s (bands at 33 k-points) on 4 vCPUs (AMD EPYC).", "PBEsol+U DFPT permittivity and Born charges with their ground state (14 atoms, 5×5×5 k-mesh, further k-points of its own for the field's response, spin-polarised): 1.7 min on 16 vCPUs (AMD EPYC).", "phono3py and FourPhonon, phonon Boltzmann transport with three-phonon scattering and randomly sampled four-phonon processes, after a fit of force constants to given forces (14 atoms, 729 three-phonon q-points): 84 s on 16 vCPUs (AMD EPYC).", "Together these used 41 vCPU-hours."]}}